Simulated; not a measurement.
{"formula": "Ba2TaN3", "space_group": "C2/c", "property": "band gap", "method": {"name": "HSE06, without phonons or spin–orbit coupling, but for the values that name the coupling", "program": "dft", "known_error": "In our tests on 150 semiconductors to which it gave 1 to 4 eV, HSE06 missed the measured gap by 0.3 eV on average, and was up to about 1 eV too narrow in ionic ones."}, "notes": ["HSE06's band edges were sought on its k-mesh, at points where the ground state's bands lie at or near their edges, and where its own levels pointed to a narrower gap. So a place that symmetry doesn't fix is usually taken from those bands, and is only rough.", "The change that spin–orbit coupling makes to the gap is from HSE06 made self-consistent with it.", "Coordinates of k are in the reciprocal axes of the conventional cell.", "The remaining notes are on the crystal's structure and ground state.", "One of its competing phases is an azide, and r²SCAN makes azides too stable beside N₂. So an azide can seem stable though the real one would release energy by giving off N₂."], "values": {"band_gap_eV": 2.99, "gap_type": "indirect, but nearly direct", "valence_top_at": "near k = (0.08, 1, 0.03)", "conduction_bottom_at": "near k = (0, 0.77, 0)", "least_direct_gap_eV": 3.01, "least_direct_gap_at": "near k = (0, 0.77, 0)", "band_gap_with_spin_orbit_eV": 2.99, "least_direct_gap_with_spin_orbit_eV": 3.0}, "structure": {"cell": {"a": 6.171, "b": 11.853, "c": 13.303, "beta": 91.19}, "sites": [["Ba", "8f", 0.2435, 0.1141, 0.4238], ["Ba", "8f", 0.2495, 0.1977, 0.859], ["Ta", "8f", 0.2403, 0.4972, 0.3336], ["N", "4e", 0, 0.0072, 0.25], ["N", "4e", 0, 0.5599, 0.25], ["N", "8f", 0.1911, 0.3428, 0.3713], ["N", "8f", 0.2255, 0.0903, 0.0503]], "relaxed_in": "r²SCAN", "starting_structure": "a calculated one from the Materials Project"}, "ground_state": {"method": "r²SCAN", "program": "dft", "energy_above_hull_meV_per_atom": 0, "band_gap_eV": 2.38, "band_gap_with_spin_orbit_eV": 2.37, "magnetic_order": "none"}, "notes_on_the_results": {"notes": ["At their nearest, the two edges' k-points lie 0.15 Å⁻¹ apart."]}, "run_times": {"this_property": ["HSE06 single point with band energies (24 atoms, 24 k-points, bands at 3 k-points): 28 s on 32 vCPUs (AMD EPYC).", "HSE06 single point with band energies (24 atoms, 12 k-points, bands at 2 k-points): 21 s on 16 vCPUs (AMD EPYC).", "HSE06+SOC single point with band energies (24 atoms, 12 k-points, bands at 2 k-points): 83 s on 32 vCPUs (AMD EPYC).", "Together these used 65 vCPU-minutes."]}}